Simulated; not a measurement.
{"formula": "LiAlSi2O6", "space_group": "C2/c", "property": "doping limits", "method": {"name": "r²SCAN supercells of the charged native defects, at one k-point, corrected for their size, and set against HSE06's band edges", "program": "VASP 6.6.1, with our DFT code for the band edges and the permittivity, and pydefect 0.10.1 for the correction", "known_error": "Where two crystals' limits differed by 0.75 eV or more, the one with the lower value had reached the higher measured carrier density in 26 of 26 p-type pairs, mostly against three oxides, and 36 of 47 n-type ones, and in wide gaps the limits can be too hopeful by 0.7 eV or more."}, "notes": ["The limits are from vacancies of Li, Al, Si and O; interstitial Li, Al, Si and O; the antisites O on Li, O on Al, O on Si, Li on O, Al on O, Al on Li, Si on O, Si on Li, Si on Al, Li on Al, Li on Si and Al on Si. Net charges are in brackets, with any spin. With its electrons paired, each is taken at its usual charges, or, if it has none, at growing charges of both signs, up to one that is too great for it, and beyond 4 only as far as its ions' full charges lead. Unpaired electrons are tried where one of those states has a level for them. A listed state needn't be the defect's stable one anywhere in the gap, and at a high charge may include carriers that the host traps beside it. The supercell has 80 atoms, and its images lie 9.5 Å apart. There, at one mean-value k-point, away from Γ, VASP relaxed 182 defect structures with PBEsol, and then, with r²SCAN, each defect's best at each charge that it held. A relaxation stops, often at its first step in the second functional, once it is predicted to gain under 4 meV more in the first or 8 meV in the second, and that gain is counted. One that runs out of steps may have up to 50 meV left. The size correction (after Kumagai and Oba) uses a static permittivity of 7.0 to 13.4 by axis.", "A limit is the Fermi level at which the first of these native defects costs nothing, and says nothing of whether a dopant dissolves or is shallow.", "The remaining notes are on the crystal's structure and ground state.", "The gap in r²SCAN is typically 20 to 30% too narrow, by our tests."], "caution": "Some of these results are doubtful; see the notes after them.", "values": {"host_band_gap_eV": 7.54, "p_type_limit_above_valence_band_eV": 1.33, "n_type_limit_below_conduction_band_eV": null, "growth_for_these_limits": "the best for each doping", "are_only_lower_bounds": true}, "structure": {"cell": {"a": 9.495, "b": 8.388, "c": 5.221, "beta": 110.42}, "sites": [["Li", "4e", 0, 0.2284, 0.25], ["Al", "4e", 0, 0.5929, 0.25], ["Si", "8f", 0.2061, 0.0937, 0.7416], ["O", "8f", 0.1095, 0.4171, 0.1416], ["O", "8f", 0.1348, 0.2673, 0.6997], ["O", "8f", 0.1441, 0.0158, 0.4367]], "relaxed_in": "r²SCAN", "starting_structure": "a measured one from the Crystallography Open Database"}, "ground_state": {"method": "r²SCAN", "program": "our DFT code", "energy_above_hull_meV_per_atom": 7, "magnetic_order": "none"}, "notes_on_the_results": {"notes": ["Aligned by the mean electrostatic potential, HSE06's valence-band top lies 0.88 eV below r²SCAN's, and its conduction-band bottom 0.20 eV above r²SCAN's, whose gap is 6.46 eV with the supercell's settings. The chemical potentials are bounded by the crystal's competing phases, calculated in our DFT code with r²SCAN at 0 K, and by O₂ at 1000 K and 1 bar, with free energies from CODATA and the NIST-JANAF tables. Any lower form of its own formula is ignored. These energies put the crystal 7 meV per atom above its competing phases of other formulas, which is within the functional's error, so it is taken as level with them, which narrows the chemical potentials' range or fixes them.", "p-type limit: 1.33 eV, counted from the valence-band top into the gap. With the Fermi level there, interstitial Li (+) and Al on Li (2+) cost nothing. This is with chemical potentials, counted from the elements at 0 K, of −3.33 eV for Li, −6.70 eV for Al, −6.86 eV for Si and −1.10 eV for O, in equilibrium with O₂ gas at 1000 K and 1 bar, solid SiO₂ from the Materials Project and solid LiAlSiO₄ from the Materials Project.", "In that growth, with the Fermi level at the valence-band top, the formation energies, in the order in which the donors would pin it, are −1.33 eV for interstitial Li (+), −2.65 eV for Al on Li (2+), −2.55 eV for the O vacancy (2+), −1.21 eV for Si on Al (+), −3.24 eV for Li on O (3+), −2.61 eV for interstitial Al (3+), −2.86 eV for Al on O (5+), −1.11 eV for Si on Li (3+), −1.38 eV for interstitial Si (4+), −0.95 eV for Si on O (6+), −0.22 eV for Si on O (5+, spin 1/2), 0.04 eV for Al on O (4+, spin 1/2), 1.31 eV for Si on O (4+), 0.95 eV for Li on O (2+, spin 1/2), 1.58 eV for interstitial Si (3+, spin 1/2), 1.28 eV for Si on Li (2+, spin 1/2), 2.43 eV for Al on O (3+), 2.42 eV for interstitial Al (2+, spin 1/2), 5.00 eV for Si on O (3+, spin 1/2), 1.81 eV for the O vacancy (+, spin 1/2), 5.98 eV for O on Si (3+, spin 1/2), 2.74 eV for Al on Li (+, spin 1/2), 6.93 eV for Al on O (2+, spin 1/2), 6.96 eV for O on Si (2+, spin 1), 3.61 eV for Li on O (+), 3.94 eV for O on Li (+), 8.63 eV for Si on O (2+), 8.91 eV for O on Al (2+, spin 1/2), 7.19 eV for O on Si (+, spin 1/2), 7.80 eV for O on Al (+), 11.83 eV for Al on O (+) and 13.63 eV for Si on O (+, spin 1/2). Where a defect costs more at a greater charge, by these energies it never takes that charge with the Fermi level in the gap. For a lower form of Al on O (5+) and a lower form of Si on O (2+) there is only a rough estimate from PBEsol, by which each would pin the Fermi level later. Interstitial Li (+) has 5 O at 2.00 to 2.36 Å and 1 Li at 2.43 Å, and one Li atom has moved 1.2 Å away from it.", "n-type limit: not settled, since a calculation gave no energy for interstitial O (2−), which might pin first. The structures that did settle put it at 2.23 eV or more, counted from the conduction-band bottom into the gap. With the Fermi level at that value, the Li vacancy (−) costs nothing. This is with chemical potentials, counted from the elements at 0 K, of −1.42 eV for Li, −1.75 eV for Al, 0.00 eV for Si and −4.53 eV for O, in equilibrium with elemental Si, solid SiO₂ from the Materials Project, solid LiAlSiO₄ from the Materials Project and solid Li₂Si₂O₅ from the Materials Project.", "In that growth, with the Fermi level at the conduction-band bottom, the formation energies, in the order in which the acceptors would pin it, are −2.23 eV for the Li vacancy (−), −3.99 eV for Li on Al (2−), −1.75 eV for Al on Si (−), −3.87 eV for the Al vacancy (3−), −4.43 eV for the Si vacancy (4−), −3.18 eV for O on Li (3−), −3.10 eV for Li on Si (3−), −3.95 eV for O on Al (5−), −1.65 eV for O on Si (6−), −0.78 eV for O on Al (4−, spin 1/2), −0.30 eV for O on Si (5−, spin 1/2), −0.04 eV for the Si vacancy (3−, spin 1/2), 0.59 eV for O on Li (2−, spin 1/2), 1.32 eV for O on Si (4−), 1.95 eV for Si on O (4−), 1.04 eV for the Al vacancy (2−, spin 1/2), 1.61 eV for Li on O (3−), 2.97 eV for Si on O (5−, spin 1/2), 2.17 eV for Si on O (3−, spin 1/2), 1.53 eV for Si on O (2−), 1.53 eV for Li on Si (2−, spin 1/2), 2.63 eV for O on Al (3−), 5.21 eV for Al on O (4−, spin 1/2), 3.01 eV for Li on O (2−, spin 1/2), 4.77 eV for Al on O (3−), 1.62 eV for Li on Al (−, spin 1/2), 5.01 eV for O on Si (3−, spin 1/2), 5.71 eV for Al on O (2−, spin 1/2), 6.27 eV for O on Al (2−, spin 1/2), 3.28 eV for Li on O (−), 3.81 eV for Si on O (−, spin 1/2), 4.83 eV for O on Li (−), 9.75 eV for O on Si (2−), 7.21 eV for Al on O (−), 11.00 eV for O on Al (−) and 13.76 eV for O on Si (−, spin 1/2). Where a defect costs more at a greater charge, by these energies it never takes that charge with the Fermi level in the gap. For a lower form of O on Si (6−) and a lower form of Al on O (3−) there is only a rough estimate from PBEsol, by which each would pin the Fermi level later. Around the Li vacancy (−), its 6 nearest O (at first 2.08 to 2.27 Å away) move about 0.1 Å outwards.", "HSE06 often falls short in a gap this wide. DD-RSH-CAM, a hybrid whose exact exchange follows the crystal's screening in r²SCAN, puts the band edges 10.0 eV apart, by our DFT code and without spin–orbit coupling. In oxides that is often 0.5 eV or more too wide. With its edges in place of HSE06's, the same defects would give a p-type limit of 3.07 eV. That can't be trusted across so large a difference, but the limits from HSE06 are probably too hopeful.", "O on Li (3+), O on Li (2+), O on Al (3+) and O on Si (4+) are left out, since each doesn't hold that charge here, and takes electrons from the valence band or from distant atoms. Whether a defect holds a charge was tested only in PBEsol or r²SCAN, so a state that is left out might be held with the Fermi level between r²SCAN's band edge and HSE06's. A hole or an electron in a wide orbital that is made of a band's own states is taken to move with that band's edge from r²SCAN to HSE06. The formation energies above include that change, which is 1.76 eV for O on Al (2+, spin 1/2)."]}, "run_times": {"this_property": ["Our DFT code, r²SCAN single point (20 atoms, 48 k-points): 7 s on 4 vCPUs (AMD EPYC).", "Our DFT code, HSE06 single point with band energies (20 atoms, 30 k-points, bands at 1 k-point): 32 s on 16 vCPUs (AMD EPYC).", "Our DFT code, r²SCAN single point with band energies (20 atoms, 96 k-points, bands at 4 k-points): 13 s on 4 vCPUs (AMD EPYC).", "Our DFT code, r²SCAN DFPT Γ-point phonons, permittivity and Born charges with their ground state (20 atoms, 48 k-points, further k-points of its own for the field's response): 26 s on 16 vCPUs (AMD EPYC).", "pydefect, finite-size charge corrections, 252 runs: 2 to 4 s each on 4 vCPUs, summing to 9.0 min.", "Our DFT code, r²SCAN DFPT permittivity and Born charges with their ground state (20 atoms, 48 k-points, further k-points of its own for the field's response): 3 s on one H100 GPU.", "Our DFT code, RPA@r²SCAN dielectric matrix at one q-point with its ground state (20 atoms, 3 k-points, 813 empty bands, 150 eV screening cutoff): 11 s on 16 vCPUs (AMD EPYC).", "Our DFT code, DD-RSH-CAM single point (20 atoms, 30 k-points): 30 s on 16 vCPUs (AMD EPYC).", "Our DFT code, DD-RSH-CAM's screened stand-in single point with band energies (20 atoms, 30 k-points, bands at 1 k-point): 39 s on 16 vCPUs (AMD EPYC).", "Its runs, timed or not, include those on the perfect crystal, and any on an element, but not those behind its hull of competing phases."]}}